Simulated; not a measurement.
{"formula": "C18H16O5", "space_group": "P-1", "property": "Bader charges", "method": {"name": "r²SCAN+rVV10, with Bader's analysis of the density", "program": "our DFT code", "known_error": "In our tests on over 100 crystals, our DFT code's and VASP's mean charges of an element differed by 0.01 e in the median, and by about 0.3 e at most, in perchlorates, where our DFT code's match a calculation with all the electrons."}, "notes": ["Sites are numbered by element in the order of the structure's list, and are given only where an element's atoms differ by 0.05 e or more.", "A Bader charge is not an oxidation state: in a salt it's usually smaller, and in an alloy it also counts how the atoms share the space.", "Our own script averages the atoms' charges, and gives any maximum of the density on a bond between two like atoms of a non-metal or metalloid to those atoms.", "The remaining notes are on the crystal's structure and ground state.", "In a crystal of molecules, the gap in r²SCAN+rVV10 was typically 35 to 45% narrower than by G₀W₀ in our tests."], "structure": {"cell": {"a": 8.449, "b": 10.197, "c": 10.064, "alpha": 63.7, "beta": 72.29, "gamma": 65.85}, "sites": [["C", "2i", 0.0073, 0.1958, 0.4429], ["C", "2i", 0.0855, 0.8931, 0.8461], ["C", "2i", 0.1486, 0.0133, 0.807], ["C", "2i", 0.1813, 0.4838, 0.0787], ["C", "2i", 0.1755, 0.7445, 0.936], ["C", "2i", 0.223, 0.5861, 0.4379], ["C", "2i", 0.2519, 0.7241, 0.3967], ["C", "2i", 0.2543, 0.2483, 0.8335], ["C", "2i", 0.3017, 0.9888, 0.8541], ["C", "2i", 0.3257, 0.7183, 0.9869], ["C", "2i", 0.3543, 0.4648, 0.3981], ["C", "2i", 0.3666, 0.1177, 0.8121], ["C", "2i", 0.3888, 0.8397, 0.944], ["C", "2i", 0.4126, 0.7481, 0.308], ["C", "2i", 0.4426, 0.2067, 0.4115], ["C", "2i", 0.449, 0.8938, 0.2515], ["C", "2i", 0.4596, 0.3798, 0.7228], ["C", "2i", 0.4847, 0.52, 0.6824], ["H", "2i", 0.0332, 0.0867, 0.1912], ["H", "2i", 0.0424, 0.709, 0.6577], ["H", "2i", 0.083, 0.0916, 0.4185], ["H", "2i", 0.0893, 0.2269, 0.4818], ["H", "2i", 0.0779, 0.1288, 0.7381], ["H", "2i", 0.1083, 0.4115, 0.0912], ["H", "2i", 0.1034, 0.5653, 0.5071], ["H", "2i", 0.1196, 0.263, 0.8872], ["H", "2i", 0.1671, 0.4944, 0.1857], ["H", "2i", 0.3198, 0.4322, 0.0414], ["H", "2i", 0.3933, 0.6047, 0.0602], ["H", "2i", 0.3838, 0.1153, 0.4619], ["H", "2i", 0.3779, 0.6121, 0.7111], ["H", "2i", 0.438, 0.8308, 0.542], ["H", "2i", 0.4731, 0.236, 0.2904], ["H", "2i", 0.5078, 0.8192, 0.9802], ["O", "2i", 0.108, 0.6309, 0.9692], ["O", "2i", 0.1363, 0.8383, 0.4432], ["O", "2i", 0.2963, 0.3754, 0.7964], ["O", "2i", 0.313, 0.3349, 0.4478], ["O", "2i", 0.3377, 0.0168, 0.2566]], "relaxed_in": "r²SCAN+rVV10", "starting_structure": "a measured one from the Crystallography Open Database"}, "values": {"mean_charges_e": {"C": 0.27, "H": 0.07, "O": -1.17}, "charges_of_unlike_sites_e": {"C1": 0.41, "C2": -0.02, "C3": -0.03, "C4": 0.45, "C5": 0.47, "C6": 0.0, "C7": 0.59, "C8": 0.46, "C9": 0.01, "C10": -0.05, "C11": 0.55, "C12": 0.03, "C13": -0.02, "C14": 0.0, "C15": 0.43, "C16": 1.02, "C17": 0.47, "C18": 0.02, "H1": 0.11, "H2": 0.04, "H3": 0.12, "H4": 0.04, "H5": 0.05, "H6": 0.09, "H7": 0.07, "H8": 0.13, "H9": 0.03, "H10": 0.03, "H11": 0.05, "H12": 0.06, "H13": 0.09, "H14": 0.05, "H15": 0.06, "H16": 0.06}, "mean_basin_volumes_Å3": {"C": 9.7, "H": 6.2, "O": 14.7}}, "ground_state": {"method": "r²SCAN+rVV10", "program": "our DFT code", "energy_above_hull_meV_per_atom": 249, "magnetic_order": "none"}, "notes_on_the_results": {"notes": ["The remaining notes are on the crystal's structure and ground state.", "Its volume ends 7% smaller than in the measured structure from which it began. The calculation leaves out thermal and zero-point expansion."]}, "run_times": {"this_property": ["Our DFT code, r²SCAN+rVV10 single point with Bader charges (78 atoms, 64 k-points): 80 s on 16 vCPUs (Intel Xeon)."]}}